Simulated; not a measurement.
{"formula": "LiAlBr4", "space_group": "P-42c", "property": "orbital make-up of the electronic states", "method": {"name": "r²SCAN+rVV10, with Löwdin's projections of the states", "program": "our DFT code", "known_error": "In our tests on 61 crystals, our DFT code and VASP agreed within 0.05 eV on a centre and 1 point on a share nine times in ten, but another choice of orbitals often changes a share by 10 to 60% of itself, and typically moves a centre by 0.1 eV, or by 0.3 for an early metal's d and 0.7 for a metal's p."}, "notes": ["Our DFT code projects the states on free atoms' orbitals, made orthogonal by Löwdin's method, and our own script averages over energy, so counts and shares are approximate.", "A shell's centre is the mean energy of the middle 80% of its filled states, over all its element's atoms, and its marks are the means around their 10% and 90% points. Its count includes its share of the bonds, so a formally empty shell has one too.", "Energies are from the valence-band top, and states are counted down to −17 eV. A shell may have gaps between its marks, so its centre is a mean and needn't be a level. Weight in a distant band can pull a mark far out, and the centre too.", "The shares of the highest filled and the lowest empty state are means over any states that are degenerate with them. Those within 0.3 eV can differ, since a flatter band nearby can outweigh that state.", "These states are calculated without spin–orbit coupling, which would split Br 4p.", "The remaining notes are on the crystal's structure and ground state.", "The gap of a halide in r²SCAN+rVV10 is typically 25 to 35% too narrow, by our tests."], "caution": "Some of these results are doubtful; see the notes after them.", "values": {"filled_shells": {"Al 3p": {"electrons_per_atom": 1.6, "centre_eV": null, "lower_mark_eV": null, "upper_mark_eV": -1.9}, "Br 4p": {"electrons_per_atom": 5.4, "centre_eV": -1.37, "lower_mark_eV": -3.2, "upper_mark_eV": -0.3}}, "shares_within_0.3_eV_of_the_valence_band_top_percent": {"Br 4p": 99, "the rest": 1}, "shares_within_0.3_eV_of_the_conduction_band_bottom_percent": {"Br 4p": 18, "Al 3p": 1, "the rest": 80}, "shares_of_the_highest_filled_state_percent": {"Br 4p": 100}, "shares_of_the_lowest_empty_state_percent": {"Br 4p": 16, "the rest": 84}}, "structure": {"cell": {"a": 5.775, "c": 10.724}, "sites": [["Li", "2e", 0, 0, 0], ["Al", "2b", 0.5, 0, 0.25], ["Br", "8n", 0.2413, 0.2736, 0.6282]], "relaxed_in": "r²SCAN+rVV10", "starting_structure": "a calculated one, made by putting other elements into a structure from the Materials Project or the Crystallography Open Database and relaxing it with the learned potential PET-OMat"}, "ground_state": {"method": "r²SCAN+rVV10", "program": "our DFT code", "energy_above_hull_meV_per_atom": 7, "magnetic_order": "none"}, "notes_on_the_results": {"notes": ["Part of Al 3p lies far down, among the s bands, which pull its lower mark down to −13.7 eV, and can pull its centre too, which comes out at −6.23 eV, so neither is given as a value.", "The rest of the states lies in shells that aren't named, such as most elements' outer s, or in no orbital, as between the atoms. At the conduction-band bottom it is so large that the named shells are a poor description. Most metals' empty p shells aren't projected on, so their neighbours' counts and shares take in part of that weight.", "The remaining notes are on the crystal's structure and ground state.", "The crystal lies 7 meV per atom above another structure of this formula, one built by analogy with a form of LiGaBr₄, in space group P2_1/c."]}, "run_times": {"this_property": ["Our DFT code, r²SCAN+rVV10 single point with density of states (12 atoms, 75 k-points, 600-point k-mesh for the density of states): 19 s on 16 vCPUs (Intel Xeon)."]}}